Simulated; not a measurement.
{"formula": "CuNiFe4O8", "space_group": "C2/m", "property": "surface energy and band edges", "of": {"face": "(1 0 0)", "terminations": ["O, with Fe2O2 at 0.17 Å beneath it as cut", "Fe, with 2 O at 0.89 Å beneath it as cut"]}, "method": {"name": "r²SCAN+U (U = 2.4 eV on Ni and 2.5 eV on Fe) on a slab, with HSE06 for the band edges that are marked so", "program": "dft"}, "notes": ["The cut breaks 11.7 Fe–O (1.87 to 2.04 Å), 2.9 Cu–O (2.31 Å) and 2.9 Ni–O (2.10 Å) bonds per nm², for the two new faces together.", "The slab's two sides differ, so its energy and stress are their means, and any pair of numbers is in the order of the terminations.", "With a U, the d or f electrons at a face may have several states, and no other was sought.", "The slab is bare and stoichiometric. A learned potential (PET-OMat) chose its cut and starting positions, from which r²SCAN+U relaxed it, with its middle held.", "The remaining notes are on the crystal's structure and ground state.", "r²SCAN binds monovalent Cu in oxides too weakly against divalent Cu and the metal, by about 0.1 eV for each Cu atom in our test against measurement. So it makes Cu₂O unstable against CuO and Cu, though the real one is stable.", "r²SCAN+U can choose the wrong magnetic order, or give one to a crystal that really has none."], "caution": "Some of these results are doubtful; see the notes after them.", "values": {"mean_surface_energy_J_per_m2": null, "ionisation_energy_eV": null, "electron_affinity_eV": null}, "structure": {"cell": {"a": 10.383, "b": 5.872, "c": 5.84, "beta": 124.52}, "sites": [["Cu", "2a", 0, 0, 0], ["Ni", "2c", 0, 0, 0.5], ["Fe", "4e", 0.25, 0.25, 0], ["Fe", "4i", 0.3843, 0, 0.6388], ["O", "4i", 0.2452, 0, 0.7548], ["O", "4i", 0.2695, 0, 0.2504], ["O", "8j", 0.0119, 0.2356, 0.7718]], "relaxed_in": "r²SCAN+U (U = 2.4 eV on Ni and 2.5 eV on Fe)", "starting_structure": "a calculated one from the Materials Project", "slab": {"atoms": 70, "thickness_A": 21.4, "surface_cell": {"a": 5.84, "b": 5.87, "gamma": 90.0}}}, "ground_state": {"method": "r²SCAN+U", "program": "dft", "energy_above_hull_meV_per_atom": 20, "magnetic_order": "ferrimagnetic"}, "notes_on_the_results": {"notes": ["The slab, or the cell that it's set against, may not have kept the crystal's state of spins and orbitals, since the slab has under a quarter of that cell's gap. So its figures are unreliable, and none is given as a value.", "The remaining notes are on the crystal's structure and ground state.", "The crystal has moments on Cu, which has no U, and in our tests on such compounds the gap in r²SCAN+U was typically a third of HSE06's."], "on_the_method": {"known_error": "None applies, since it gives no value."}}, "run_times": {"this_property": ["The learned potential PET-OMat, first guess at the structure, which DFT may not use (14 atoms): 11 s on 4 vCPUs (AMD EPYC).", "The learned potential PET-OMat, screening and relaxations of candidate slabs, 3 runs (at most 96 atoms): from 1.8 min (1 face) to 3.9 min (12 faces) on 16 vCPUs (Intel Xeon), summing to 8.8 min.", "r²SCAN+U single point, 28 runs (spin-polarised): from 13 s (14 atoms, 200 k-points) to 35 min (140 atoms, 60 k-points, cell with vacuum) on 16 vCPUs, summing to 2.9 h.", "r²SCAN+U single point, 4 runs (140 atoms, spin-polarised, cell with vacuum): from 21 min (49 k-points) to 58 min (60 k-points) on 32 vCPUs, summing to 2.5 h.", "r²SCAN+U relaxation in a fixed cell, 13 runs (spin-polarised, cell with vacuum): from 53 s (42 atoms, 16 k-points, 6 steps) to 20 min (140 atoms, 28 k-points, 6 steps) on 16 vCPUs, summing to 75 min.", "r²SCAN+U relaxation in a fixed cell (140 atoms, 28 k-points, spin-polarised, cell with vacuum, 7 steps): 38 min on 32 vCPUs (Intel Xeon).", "HSE06 single point, 4 runs (spin-polarised): from 26 s (14 atoms, 48 k-points) to 18 min (42 atoms, 16 k-points, cell with vacuum) on 16 vCPUs (Intel Xeon), summing to 35 min.", "HSE06 single point, 2 runs (84 atoms, 8 k-points, spin-polarised, cell with vacuum): 20 to 28 min each on 32 vCPUs (Intel Xeon).", "r²SCAN+U single point with band energies, 2 runs (14 atoms, bands at 1 k-point, spin-polarised): 11 s (48 k-points) and 37 s (5×5×5 k-mesh) on 4 vCPUs (Intel Xeon).", "r²SCAN+U single point with band energies (70 atoms, 25 k-points, bands at 28 k-points, spin-polarised, cell with vacuum): 8.0 min on 16 vCPUs (Intel Xeon).", "Together these used 204 vCPU-hours.", "These runs were for 6 cuts of its faces together."]}}